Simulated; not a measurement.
{"formula": "SrMg2Pt3", "space_group": "P6/mmm", "property": "relaxed structure and formation energy", "method": {"name": "r²SCAN", "program": "our DFT code", "known_error": "On alloys and other crystals with few anions or none in our tests, it missed measured formation enthalpies by 0.05 eV per atom and volumes by 1.5% on average. Its competing phases and elements may have used any of our builds. Put on one zero, their energies agreed within 0.13 meV per atom in nine of ten, but about one magnetic run in fifty ended in another state."}, "notes": ["A learned potential took the relaxation's first steps, and DFT finished it. No distortion of lower symmetry was looked for, except any that an order of spins or orbitals brings, so the crystal may be unstable against one.", "The values with spin–orbit coupling rest on a further run, with no atom moved. All the others leave it out. In our tests on six compounds, our DFT code and VASP differed by 0.01 eV per atom on average in the coupling's effect on the formation energy.", "The hull is built from a list of measured and predicted phases of these elements, in the same method. Most of those were relaxed by a learned potential and then loosely by DFT, which in a few left the potential's cell as it was.", "In our tests the cohesive energies of 22 transition metals missed by 0.4 eV per atom on average, and a compound carries its elements' errors in proportion.", "The states at the Fermi level are averaged over about 0.1 eV.", "The formation energy is relative to fcc Sr (ferromagnetic in r²SCAN, unlike the real metal; the moments lower that metal by about 8 meV per Sr atom), hcp Mg and fcc Pt.", "Our list of phases has no other structure of this formula, so none was compared."], "structure": {"cell": {"a": 5.721, "c": 4.108}, "sites": [["Sr", "1a", 0, 0, 0], ["Mg", "2c", "1/3", "2/3", 0], ["Pt", "3g", 0.5, 0, 0.5]], "relaxed_in": "r²SCAN", "before_relaxation": {"source": "a calculated one from the Alexandria database", "space_group": "P6/mmm", "cell": {"a": 5.752, "c": 4.159}, "sites": [["Sr", "1a", 0, 0, 0], ["Mg", "2c", "1/3", "2/3", 0], ["Pt", "3g", 0.5, 0, 0.5]]}}, "values": {"formation_energy_eV_per_atom": -0.831, "energy_above_hull_meV_per_atom": 77, "cohesive_energy_eV_per_atom": 4.54, "band_gap_eV": 0.0, "states_at_fermi_level_per_eV_per_atom": 0.41, "unenhanced_sommerfeld_coefficient_mJ_per_K2_per_mol_of_atoms": 0.96, "density_g_per_cm3": 10.29, "volume_Å3_per_atom": 19.41, "magnetic_order": "none", "formation_energy_with_spin_orbit_eV_per_atom": -0.801, "band_gap_with_spin_orbit_eV": 0.0, "states_at_fermi_level_with_spin_orbit_per_eV_per_atom": 0.4, "dimensions_of_bonding": 3, "is_polar": false, "nearest_neighbours_Å": {"Mg–Pt": 2.64, "Sr–Mg": 3.3}, "neighbours": {"Sr": "6 Mg at 3.30 Å, 12 Pt at 3.52 Å and 2 Sr at 4.11 Å", "Mg": "6 Pt at 2.64 Å, 3 Sr at 3.30 Å and 3 Mg at 3.30 Å", "Pt": "4 Mg at 2.64 Å, 4 Pt at 2.86 Å and 4 Sr at 3.52 Å [icosahedron]"}, "lowest_mixture_of_other_formulas": [{"formula": "MgPt", "space_group": "P4/mmm", "share_of_atoms": 0.667, "formation_energy_eV_per_atom": -0.912, "structure_is_by_analogy": true}, {"formula": "SrPt", "space_group": "P6_3/mmc", "share_of_atoms": 0.333, "formation_energy_eV_per_atom": -0.902, "structure_is_by_analogy": true}], "energy_above_that_mixture_meV_per_atom": 77}, "notes_on_the_results": {"notes": ["No lower state came from starting with parallel spins."]}, "run_times": {"relaxation_and_ground_state": ["The learned potential PET-MAD, first guess at the structure, which DFT may not use (6 atoms): 12 s on 4 vCPUs (Intel Xeon).", "Our DFT code, r²SCAN single point, 5 runs (6 atoms): from 7 s (324 k-points, light settings) to 12 s (972 k-points) on 4 vCPUs (AMD EPYC), summing to 52 s.", "Our DFT code, r²SCAN relaxation (6 atoms, 441 k-points, 5 steps): 14 s on 4 vCPUs (AMD EPYC).", "Our DFT code, r²SCAN relaxation (6 atoms, 972 k-points, 4 steps): 6 s on 16 vCPUs (AMD EPYC).", "Our DFT code, r²SCAN single point with band energies (6 atoms, 490 k-points, bands at 171 k-points): 14 s on 4 vCPUs (AMD EPYC).", "Our DFT code, r²SCAN single point with density of states (6 atoms, 175 k-points, 1,400-point k-mesh for the density of states): 11 s on 4 vCPUs (AMD EPYC).", "Our DFT code, r²SCAN+SOC single point with density of states (6 atoms, 175 k-points, 1,400-point k-mesh for the density of states): 9 s on 16 vCPUs (AMD EPYC).", "Together these used 11 vCPU-minutes."]}}